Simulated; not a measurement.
{"formula": "AgGaS2", "space_group": "I-42d", "property": "the elastic constants, and the bulk, shear and Young's moduli", "method": {"name": "small strains, starting from the crystal as relaxed in vdW-DF-cx", "program": "VASP 6.6.1", "run_in": "vdW-DF-cx", "as_run": ["VASP strained the relaxed crystal, in vdW-DF-cx."], "in_general": "The cell is strained slightly along each independent direction, its atoms are relaxed, and the elastic constants are read from the stresses, in the ground state's own method and magnetic order. The moduli are Hill's means for a dense polycrystal at 0 K. They say how a perfect crystal gives at first, and nothing of when it yields or breaks. Our DFT code, VASP or ABINIT gives the forces and stresses, and our own scripts fit the constants to them. Outside our DFT code they also relax the atoms, and they correct VASP's stress for its cutoff."}, "notes": ["VASP strained the relaxed crystal, in vdW-DF-cx."], "structure": {"cell": {"a": 5.706, "c": 10.442}, "sites": [["Ag", "4a", 0, 0, 0], ["Ga", "4b", 0, 0, 0.5], ["S", "8d", 0.2834, 0.25, 0.125]], "relaxed_in": "vdW-DF-cx", "starting_structure": "a measured one from the Crystallography Open Database"}, "values": {"bulk_modulus_in_GPa": 69, "shear_modulus_in_GPa": 17, "Young's_modulus_in_GPa": 46}, "notes_on_the_results": {"notes": ["Elastic constants in GPa (atoms relaxed under strains of about 1%, x along a and y in the plane of a and b): C₁₁ = 88.6, C₁₂ = 61.9, C₁₃ = 60.3, C₃₃ = 78.7, C₄₄ = 16.4, C₆₆ = 31.6.", "A polycrystal, by Hill's mean: bulk modulus 68.8 GPa, shear modulus 16.7 GPa, Young's modulus 46.4 GPa, Poisson's ratio 0.39."]}, "run_times": {"this_calculation": ["The learned potential PET-OMat, finite-difference Hessian to precondition DFT's relaxation, 5 runs (8 atoms): 11 to 12 s each on 4 vCPUs, summing to 56 s.", "VASP, vdW-DF-cx relaxation in a fixed cell for the elastic constants, 5 runs (8 atoms, 288 k-points): from 55 s (1 step) to 5.2 min (4 steps) on 16 vCPUs (AMD EPYC), summing to 19 min.", "VASP, vdW-DF-cx single point for the elastic constants (8 atoms, 288 k-points): 96 s on 16 vCPUs (Intel Xeon).", "Together these used 5.7 vCPU-hours."]}}